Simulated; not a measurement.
{"formula": "Pu4C2Cl5", "space_group": "Immm", "property": "plasma frequency and Fermi velocity", "method": {"name": "r²SCAN", "program": "The DFT code and BoltzTraP2 26.3.1", "known_error": "In our tests on 28 metals, its plasma frequencies missed the measured ones by 13% in the median and were mostly too high, most of all in the magnets Fe and FeSn, at 1.7 and 2.6 times the measured."}, "notes": ["BoltzTraP2 interpolated the bands from 1163 irreducible k-points. The sums over the Fermi surface are at 300 K, without spin–orbit coupling. The plasma frequency is Drude's, unscreened. All electrons are taken to have one mean free path λ, which isn't calculated. Correlations that make electrons heavier are left out.", "In reality an actinide's 5f bands are much changed by spin–orbit coupling and by correlation, which are left out, so these figures are only a rough guide wherever those bands reach the Fermi level.", "These are the figures of the magnetic order that is given, and can change much with that order.", "The remaining notes are on the crystal's structure and ground state.", "A partly filled 5f shell has several states in r²SCAN, and a calculation can end in one that is up to 0.1 eV per atom above the lowest, with another gap and another ranking of the magnetic orders. In our tests, r²SCAN's volumes for metals with moments on plutonium ran from 6% too small to 10% too large.", "The ground state's moments on plutonium are the spins alone, without the orbital moments that spin–orbit coupling brings. The real moments on plutonium, and their order, may be quite different, and in many such metals they vanish.", "DFT can miss strong correlation in the 5f bands of plutonium, so the real states at the Fermi level may be quite different.", "Without a U, r²SCAN can turn an insulating oxide or halide with moments into a metal.", "r²SCAN can give a metal moments that are too large, or that the real one lacks, and can choose the wrong order."], "caution": "Some of these results are doubtful; see the notes after them.", "structure": {"cell": {"a": 3.732, "b": 7.827, "c": 16.933}, "sites": [["Pu", "4g", 0, 0.2899, 0], ["Pu", "4i", 0, 0, 0.3231], ["C", "4i", 0, 0, 0.4584], ["Cl", "2b", 0, 0.5, 0.5], ["Cl", "8l", 0, 0.2237, 0.1665]], "relaxed_in": "r²SCAN", "starting_structure": "a calculated one from the Alexandria database"}, "values": {"plasma_frequency_eV": 0.77, "rms_fermi_velocity_1e5_m_per_s": 1.0, "resistivity_times_mean_free_path_1e-16_ohm_m2": 130, "lowest_plasma_frequency_eV": 0.18, "highest_plasma_frequency_eV": 1.17, "resistivity_times_mean_free_path_along_best_axis_1e-16_ohm_m2": 57.3, "resistivity_times_mean_free_path_along_worst_axis_1e-16_ohm_m2": 879, "spin_polarisation_of_current_percent": -46}, "ground_state": {"method": "r²SCAN", "program": "dft", "energy_above_hull_meV_per_atom": 0, "magnetic_order": "ferrimagnetic"}, "notes_on_the_results": {"notes": ["The plasma frequency is 1.17 eV along a, 0.61 along b and 0.18 along c, with a root mean square of 0.77.", "The resistivity times λ is 57.3 × 10⁻¹⁶ Ω m² along a, 224 along b and 879 along c, with a harmonic mean of 130.", "The mean plasma frequency is 0.40 eV for the majority spin and 0.66 eV for the minority spin, which add in squares. In these sums the two spins have 0.47 and 0.03 states per eV and atom, with root-mean-square velocities of 0.54 and 3.32 × 10⁵ m/s. With one relaxation time, the current's spin polarisation is 46%, in favour of the minority spin.", "A plasma frequency under 0.2 eV may be mostly the k-mesh's noise.", "The remaining notes are on the crystal's structure and ground state.", "In its magnetic order, a distortion shifts atoms by up to 0.05 Å, which is averaged out in the structure that is given.", "Spin–orbit coupling takes the ground state's density of states at the Fermi level from 0.47 to 0.82 per eV per atom. So large a change may come from a sharp peak, and is then unreliable."]}, "run_times": {"this_property": ["r²SCAN single point with band energies, 8 runs (11 atoms, 480 k-points, spin-polarised): from 3.1 min (bands at 66 k-points) to 8.6 min (bands at 582 k-points) on 16 vCPUs (Intel Xeon), summing to 47 min.", "BoltzTraP2, band interpolation and Boltzmann transport, 4 runs (11 atoms): from 6 s (13 bands, 66 irreducible k-points) to 12 s (14 bands, 1,163 irreducible k-points) on 4 vCPUs (AMD EPYC), summing to 31 s.", "Together these used 13 vCPU-hours."]}}